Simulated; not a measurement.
{"formula": "Zr4CON2", "space_group": "P2/m", "property": "Bader charges", "method": {"name": "r²SCAN, with Bader's analysis of the density", "program": "our DFT code", "known_error": "In our tests on over 100 crystals, our DFT code's and VASP's mean charges of an element differed by 0.01 e in the median, and by about 0.3 e at most, in perchlorates, where our DFT code's match a calculation with all the electrons."}, "notes": ["Sites are numbered by element in the order of the structure's list, and are given only where an element's atoms differ by 0.05 e or more.", "A Bader charge is not an oxidation state: in a salt it's usually smaller, and in an alloy it also counts how the atoms share the space.", "Our own script averages the atoms' charges, and gives any maximum of the density on a bond between two like atoms of a non-metal or metalloid to those atoms.", "Electrons between the atoms, as in an electride, count as an atom's unless the density has a maximum there."], "structure": {"cell": {"a": 5.642, "b": 3.266, "c": 5.681, "beta": 109.38}, "sites": [["Zr", "2m", 0.2624, 0, 0.767], ["Zr", "2n", 0.2527, 0.5, 0.2408], ["C", "1a", 0, 0, 0], ["O", "1f", 0, 0.5, 0.5], ["N", "1e", 0.5, 0.5, 0], ["N", "1g", 0.5, 0, 0.5]], "relaxed_in": "r²SCAN", "starting_structure": "a calculated one from the Alexandria database"}, "values": {"mean_charges_e": {"Zr": 1.93, "C": -2.23, "O": -1.52, "N": -1.98}, "charges_of_unlike_sites_e": {"Zr1": 1.9, "Zr2": 1.96}, "mean_basin_volumes_Å3": {"Zr": 11.8, "C": 14.2, "O": 12.0, "N": 12.7}}, "ground_state": {"method": "r²SCAN", "program": "our DFT code", "energy_above_hull_meV_per_atom": 48, "magnetic_order": "none"}, "run_times": {"this_property": ["Our DFT code, r²SCAN single point with Bader charges (8 atoms, 864 k-points): 8 s on 16 vCPUs (AMD EPYC)."]}}